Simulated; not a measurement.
{"formula": "Cu2GaAlSe4", "space_group": "I-42m", "property": "refractive index and optical absorption", "method": {"name": "r²SCAN by independent particles, moved to HSE06's gap, without excitons, local fields, phonons or spin–orbit coupling", "program": "dft", "known_error": "In our tests on 54 crystals with direct gaps over 1.2 eV, it missed the refractive index measured below the gap by 3% on average, while Abbe numbers were about a quarter too high, and absorption near the edge was often only half the measured."}, "notes": ["The onsets share the error of HSE06's gap. In our tests on 80 compounds of Cu or Ag, HSE06 missed the measured gap by 0.35 eV on average, and was usually too narrow.", "The remaining notes are on the crystal's structure and ground state.", "r²SCAN puts Cu's and Ag's filled d levels too high, so such a compound's gap is typically 0.6 to 1.1 eV too narrow, and can close."], "caution": "Some of these results are doubtful; see the notes after them.", "structure": {"cell": {"a": 5.542, "c": 11.294}, "sites": [["Cu", "4d", 0, 0.5, 0.25], ["Ga", "2a", 0, 0, 0], ["Al", "2b", 0, 0, 0.5], ["Se", "8i", 0.2481, 0.2481, 0.3728]], "relaxed_in": "r²SCAN", "starting_structure": "a calculated one from the Alexandria database"}, "values": {"refractive_index_at_long_wavelengths": 2.7, "electronic_permittivity": 7.27, "refractive_index_at_589_nm": 2.94, "refractive_index_at_589_nm_by_polarisation": {"across c": 2.86, "along c": 3.09}, "birefringence_at_long_wavelengths": 0.089, "birefringence_at_589_nm": 0.232, "abbe_number": null, "onset_of_direct_absorption_at_1_per_μm_eV": 1.41, "onset_above_band_gap_eV": 0.04, "onset_of_direct_absorption_at_10_per_μm_eV": 2.51, "direct_absorption_at_589_nm_per_μm": 4.8, "efficiency_of_an_ideal_solar_cell_0.5_μm_thick_by_direct_absorption_percent": 30.9}, "measured": ["Measured on CuAl0.5Ga0.5Se2 (alloy, I-42d): electronic permittivity 6.48 (single crystal, in the basal plane, from reflectivity at 3000-4000 cm-1, infrared reflectivity)."], "ground_state": {"method": "r²SCAN", "program": "dft", "energy_above_hull_meV_per_atom": 13, "magnetic_order": "none"}, "notes_on_the_results": {"notes": ["Every transition is moved up by 0.75 eV, which makes the least direct gap 1.37 eV, as in HSE06. That is also its band gap.", "The transition across r²SCAN's least direct gap, at Γ, is allowed: its Kane energy 2|p|²/m is 2.56 eV, as a mean over polarisations (3.8 across c and 0.00 along c). That is summed over the 2 transitions within about 0.03 eV of the lowest.", "Some polarisation reaches 1 per μm at 1.39 eV, and at 1.72 eV all of them do, a spread of 0.33 eV. By axis, it is first reached at 1.39 eV across c and 1.72 eV along c.", "Up to 8 eV, the mean ε₂, smoothed, has peaks of 3.3 at 3.0 eV and 10 at 5.6 eV.", "Light of 589 nm lies above the direct gap, so the index there is the real part of a complex one, which we haven't tested and which can change fast with the wavelength. The mean index rises by 0.1564 from 656 to 486 nm, for an Abbe number of 12.4, which doesn't count, since the crystal absorbs at or near those wavelengths.", "Sunlight (AM1.5G) offers 34.0 mA/cm² above the band gap of 1.37 eV, of which a film 500 nm thick on a mirror, with no reflection at its front, absorbs 31.3. With only the radiative loss of a perfect absorber with that gap, a film's efficiency would be 30.9%. That is as uncertain as the absorption near the edge.", "The shift exceeds the gap that it corrects, so the strength of the absorption near the edge is uncertain.", "The remaining notes are on the crystal's structure and ground state.", "Another structure of this formula, one from the Materials Project in space group I-4, lies 12 meV per atom below the crystal."]}, "run_times": {"this_property": ["HSE06 single point with band energies (8 atoms, 5×5×5 k-mesh, bands at 1 k-point): 45 s on 16 vCPUs (Intel Xeon).", "r²SCAN single point with independent-particle optics, 2 runs (8 atoms, 200 k-points): 13 s (1 k-point for the optics, 13 empty bands) and 2.6 min (34 empty bands) on 4 vCPUs (AMD EPYC).", "Together these used 23 vCPU-minutes."]}}